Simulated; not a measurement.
{"formula": "KCaF3", "space_group": "Pnma", "property": "effective masses", "method": {"name": "r²SCAN without spin–orbit coupling or phonons, as the bare bands' conductivity masses, averaged over each edge's carriers at 300 K", "program": "The DFT code and BoltzTraP2 26.3.1", "known_error": "We have no test on bands as narrow as its holes', whose masses depend strongly on the functional, and whose real carriers often hop as small polarons, while in our tests the electrons' masses of 12 semiconductors were 8% off HSE06's."}, "notes": ["A carrier's mass is the harmonic mean over directions.", "The distance to the next band is the least at one k-point, among the states within 0.1 eV of the edge.", "Coordinates of k are in the reciprocal axes of the conventional cell.", "The remaining notes are on the crystal's structure and ground state.", "The gap of a halide in r²SCAN is typically 25 to 35% too narrow, by our tests."], "caution": "The crystal's structure or ground state is in some doubt; see the notes after the results.", "values": {"electron_mass_mₑ": 0.57, "electron_density_of_states_mass_mₑ": 0.57, "effective_density_of_conduction_states_at_300_K_per_cm3": 1.1e+19, "conduction_bottom_at": "Γ", "distance_to_the_next_conduction_band_eV": 1.75, "hole_mass_mₑ": 17, "hole_masses_by_direction_mₑ": {"along b": 16, "along c": 17, "along a": 17}, "hole_density_of_states_mass_mₑ": 31, "effective_density_of_valence_states_at_300_K_per_cm3": 4.3e+21, "valence_top_at": "zone-boundary point k = (0.5, 0, 0.5)", "distance_to_the_next_valence_band_eV": 0.0}, "structure": {"cell": {"a": 6.227, "b": 8.697, "c": 6.113}, "sites": [["K", "4c", 0.0422, 0.25, 0.4891], ["Ca", "4a", 0, 0, 0], ["F", "4c", 0.4719, 0.25, 0.5831], ["F", "8d", 0.2096, 0.5443, 0.708]], "relaxed_in": "r²SCAN", "starting_structure": "a calculated one from the Materials Project"}, "ground_state": {"method": "r²SCAN", "program": "dft", "energy_above_hull_meV_per_atom": 1, "magnetic_order": "none"}, "notes_on_the_results": {"notes": ["Two bands meet at the valence top.", "The remaining notes are on the crystal's structure and ground state.", "Learned potentials relaxed some other structures of this formula and put them higher, and DFT didn't calculate them, so one may still be lower."]}, "run_times": {"this_property": ["r²SCAN single point with band energies, 5 runs (20 atoms, 36 k-points): from 10 s (bands at 36 k-points) to 51 s (bands at 320 k-points) on 16 vCPUs (AMD EPYC), summing to 2.0 min.", "r²SCAN single point with band energies (20 atoms, 36 k-points, bands at 1 k-point): 19 s on 4 vCPUs (AMD EPYC).", "BoltzTraP2, band interpolation and Boltzmann transport (20 atoms, 20 bands, 470 irreducible k-points): 8 s on 4 vCPUs (AMD EPYC).", "Together these used 34 vCPU-minutes."]}}